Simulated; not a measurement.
{"formula": "MnBO3", "space_group": "P-1", "property": "band gap", "method": {"name": "HSE06, without phonons or spin–orbit coupling", "program": "dft", "known_error": "In our tests on 44 magnetic insulators of 3d metals, HSE06 missed the measured gap, mostly an edge of absorption, by 0.7 eV on average, and was usually too wide."}, "notes": ["The least direct gap is taken within one spin.", "HSE06 can hold up moments and open a false gap in a compound that is really a metal, as many with one d electron or a mixed valence are.", "Coordinates of k are in the reciprocal axes of the conventional cell.", "The remaining notes are on the crystal's structure and ground state.", "r²SCAN+U can choose the wrong magnetic order, or give one to a crystal that really has none."], "caution": "The crystal's structure or ground state is in some doubt; see the notes after the results.", "structure": {"cell": {"a": 4.66, "b": 5.521, "c": 7.346, "alpha": 75.28, "beta": 87.58, "gamma": 88.36}, "sites": [["Mn", "1a", 0, 0, 0], ["Mn", "1b", 0, 0, 0.5], ["Mn", "1e", 0.5, 0.5, 0], ["Mn", "1h", 0.5, 0.5, 0.5], ["B", "2i", 0.0133, 0.5067, 0.2612], ["B", "2i", 0.4838, -0.0002, 0.7575], ["O", "2i", 0.151, 0.6477, 0.1004], ["O", "2i", 0.1717, 0.3661, 0.4055], ["O", "2i", 0.1894, 0.0038, 0.7641], ["O", "2i", 0.2819, 0.5034, 0.7297], ["O", "2i", 0.364, 0.1639, 0.1055], ["O", "2i", 0.3691, 0.8413, 0.3904]], "relaxed_in": "r²SCAN+U (U = 1.7 eV on Mn)", "starting_structure": "a calculated one from the Materials Project"}, "values": {"band_gap_eV": 1.21, "gap_type": "indirect", "valence_top_at": "zone-boundary point k = (0.5, 0, 0.5)", "conduction_bottom_at": "zone-boundary point k = (0, 0.5, 0)", "least_direct_gap_eV": 1.3, "least_direct_gap_at": "zone-boundary point k = (0, 0.5, 0)", "sizes_of_the_largest_moments_within_atomic_spheres_μB": {"Mn": 4.17}}, "ground_state": {"method": "r²SCAN+U", "program": "dft", "energy_above_hull_meV_per_atom": 12, "band_gap_eV": 0.36, "magnetic_order": "ferromagnetic"}, "notes_on_the_results": {"notes": ["Both edges belong to the majority spin.", "The remaining notes are on the crystal's structure and ground state.", "Started from a learned potential's guess instead, DFT relaxes the crystal into another form, with space group C2/c and 9.15 Å³ per atom, which is 12 meV per atom lower.", "The crystal lies 12 meV per atom above another structure of this formula, one from the Materials Project in space group C2/c."]}, "run_times": {"this_property": ["HSE06 single point with band energies (20 atoms, 48 k-points, bands at 7 k-points, spin-polarised): 44 s on 16 vCPUs (AMD EPYC)."]}}